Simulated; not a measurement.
{"material": "VPt₂ on 6H-SiC(000-1)", "family": "contacts to silicon carbide", "design": {"semiconductor": "6H-SiC", "face": "(000-1)", "contact": "VPt2"}, "name": "VPt₂ on 6H-SiC(000-1)", "semiconductor": "6H-SiC", "semiconductor_face": "(000-1)", "contact": "VPt2", "contact_structure": "relaxed from COD 1538092", "contact_space_group": "Immm", "spin": "none, so any magnetic order is left out", "terminating_element": null, "segregated_element": null, "method": "Periodic cells of alternating semiconductor and contact, each with two interfaces and its own orientation of the contact, which takes the strain. The learned potential PET-MAD chose each cell's endings and arrangement. Our DFT code then relaxed all but the semiconductor's middle in r²SCAN (PAW, 480 eV). A barrier joins r²SCAN's Fermi level to the bulk's HSE06 band edges through the electrostatic potential in that middle, with spin–orbit coupling in the valence edge. It is the named face's, and the interface energy is the mean of that face's and the opposite one's. The interface energy is against the bulk semiconductor and the strained contact, whose strain energy is the learned potential's, at the chemical potentials given, which are in the middle of any range that is left free, and against the pure element for any added atoms. That with no reservoir has each cell at the potentials that favour it least, of those that the two crystals allow. A relaxation has settled once its forces are under 0.12 eV/Å and the next step promises under 0.03 eV, or once they are under 0.35 eV/Å and two steps have gained under 0.03 eV.", "check_against_measurements": {"summary": "This method failed its comparison with measurements on such contacts. Against 8 published barriers of cleanly laid or reacted contacts on bare 6H-SiC, it was 0.39 eV off (root mean square), and 0.18 eV too high on average. Seven more, on oxygen-covered 3C-SiC, were 0.71 eV too low. Over all 15, the difference between two contacts was 0.51 eV off, which is worse than the 0.41 eV of predicting none, and had the right sign in only 12 of 23 pairs that differ by 0.2 eV or more. Most compounds, and interface energies, are unchecked. The calculated gaps are 0.11 to 0.14 eV under the measured ones in Hara's thesis (Kyoto University). So these values are this method's, and aren't known to be a real contact's.", "properties": {}}, "notes": ["on this polar face the barrier is rough, as the potential's slope in the semiconductor's middle is followed in a straight line to the face", "every interface is clean and at 0 K; the search lets the outer 3 to 4 Å of each crystal mix, which for a reactive metal can take up most or all of the contact, as that may be only 11 Å thick", "the search is short and can miss the lowest arrangement, and the barriers have no image lowering or band bending", "the k-mesh is shifted to leave out the zone's centre, so states at a band's very edge aren't sampled; a negative barrier means that the Fermi level lies in the band, and its size is rough", "VASP supplied the band edges' small steps from the k-mesh to the true extrema, and the spin–orbit shift", "the search could add or remove outer atoms, so the element that meets the contact needn't be the one that usually ends this face"], "caution": "Some of these results are doubtful; see the notes after them.", "electron_barrier_eV": 0.74, "hole_barrier_eV": 2.17, "hse06_band_gap_eV": 2.91, "interface_energy_J_per_m2": 1.1, "interface_energy_with_no_reservoir_J_per_m2": 1.8, "values_are": "means over the cells", "cells_without_a_result": 0, "barrier_standard_error_eV": 0.14, "barrier_standard_error_is": "from the 0.27 eV by which such a contact's cells usually scatter", "chemical_potentials_against_the_elements_eV": {"Si": -0.36, "C": -0.36, "V": -0.9, "Pt": -0.45}, "cells": [{"contact_face": "(013)", "contact_strains_percent": [-0.2, -0.3], "area_angstrom2": 57.4, "formula": "C56Pt35Si64V16", "electron_barrier_eV": 0.55, "hole_barrier_eV": 2.36, "interface_energy_J_per_m2": 1.2, "rough_electron_barrier_at_the_opposite_face_eV": 1.78, "k_mesh": [4, 4, 1], "largest_force_eV_per_angstrom": 0.116, "relaxation_settled": true, "thickest_mixed_layer_angstrom": 0.4, "contact_atoms": 51, "contact_atoms_over_3.6_angstrom_from_the_semiconductors": 33, "structure_from_the_learned_potential": {"lattice_angstrom": [[6.153, 5.329, 0.0], [-7.692, 2.664, 0.0], [1.562, -2.851, 35.451]], "species": ["V", "Pt", "Pt", "V", "V", "Pt", "Pt", "Pt", "Pt", "Si", "V", "V", "V", "Pt", "Pt", "Pt", "Pt", "Pt", "Si", "Si", "Si", "Si", "Si", "Si", "Si", "C", "C", "C", "C", "C", "C", "C", "Si", "Si", "Si", "Si", "Si", "Si", "Si", "C", "C", "C", "C", "C", "C", "C", "Si", "Si", "Si", "Si", "Si", "Si", "Si", "C", "C", "C", "C", "C", "C", "C", "Si", "Si", "Si", "Si", "Si", "Si", "Si", "C", "C", "C", "C", "C", "C", "C", "Si", "Si", "Si", "Si", "Si", "Si", "Si", "C", "C", "C", "C", "C", "C", "C", "Si", "Si", "Si", "Si", "Si", "Si", "Si", "C", "C", "C", "C", "C", "C", "C", "Si", "Si", "Si", "Si", "Si", "Si", "Si", "C", "C", "C", "C", "C", "C", "C", "Si", "Si", "Si", "Si", "Si", "Si", "Si", "C", "C", "C", "C", "C", "C", "C", "Si", "Si", "Si", "Si", "Si", "Si", "Si", "Pt", "Pt", "Pt", "Pt", "Pt", "Pt", "V", "Pt", "Pt", "Pt", "Pt", "V", "Pt", "Pt", "V", "V", "Pt", "Pt", "Pt", "V", "V", "V", "Pt", "Pt", "Pt", "Pt", "Pt", "Pt", "V", "V", "V", "Pt", "Pt", "Pt"], "cartesian_positions_angstrom": [[-0.554, 7.608, -15.173], [-2.527, 5.752, -15.094], [2.639, 3.986, -15.079], [2.109, 6.591, -15.076], [4.659, 5.757, -15.065], [0.041, 4.932, -15.034], [0.532, 2.182, -15.061], [-2.046, 3.021, -15.01], [-4.621, 3.847, -14.956], [-1.097, 6.052, -13.021], [2.222, 2.404, -12.932], [-0.654, 3.499, -12.862], [-3.017, 4.182, -12.811], [-2.682, 1.636, -12.729], [-5.406, 2.259, -12.725], [4.308, 4.182, -12.702], [1.527, 4.815, -12.679], [-0.009, 1.059, -12.655], [-1.545, 4.444, -10.457], [-4.645, 4.476, -10.448], [-3.058, 1.755, -10.414], [4.598, 4.439, -10.406], [1.549, 4.455, -10.397], [0.074, 7.148, -10.409], [-0.003, 1.702, -10.39], [-0.011, 3.528, -9.822], [-3.094, 3.563, -9.813], [-1.502, 6.232, -9.824], [1.561, 6.222, -9.728], [3.066, 3.561, -9.722], [-1.545, 0.867, -9.714], [-6.138, 3.559, -9.713], [-1.527, 6.223, -7.904], [-0.009, 3.547, -7.9], [-3.083, 3.561, -7.898], [3.071, 3.555, -7.857], [1.546, 6.221, -7.856], [-1.543, 0.881, -7.851], [-6.147, 3.556, -7.848], [-0.001, 5.325, -7.263], [-3.069, 5.333, -7.263], [-1.545, 2.669, -7.261], [1.528, 2.67, -7.242], [-1.534, 7.988, -7.242], [-4.608, 2.67, -7.238], [3.075, 5.328, -7.224], [-4.61, 2.668, -5.349], [-3.072, 5.33, -5.36], [-1.539, 2.668, -5.359], [-0.001, 5.327, -5.36], [0.002, -0.004, -5.351], [1.534, 2.668, -5.351], [3.077, 5.329, -5.344], [-6.152, 3.554, -4.718], [3.078, 3.55, -4.718], [-3.074, 3.555, -4.718], [-1.537, 6.215, -4.718], [-1.536, 0.89, -4.719], [-0.002, 3.554, -4.718], [1.536, 6.217, -4.718], [-6.153, 3.553, -2.831], [3.077, 3.553, -2.831], [-3.077, 3.553, -2.831], [-1.538, 6.217, -2.831], [-1.538, 0.888, -2.831], [0.0, 3.553, -2.831], [1.538, 6.217, -2.831], [0.0, 1.776, -2.204], [1.538, 4.441, -2.204], [-4.615, 4.441, -2.204], [4.615, 4.441, -2.204], [-3.077, 1.776, -2.204], [-1.538, 4.441, -2.204], [0.0, 7.105, -2.204], [0.0, 1.776, -0.317], [1.538, 4.441, -0.317], [-4.615, 4.441, -0.317], [4.615, 4.441, -0.317], [-3.077, 1.776, -0.317], [-1.538, 4.441, -0.317], [0.0, 7.105, -0.317], [-4.615, 2.664, 0.307], [-3.077, 5.329, 0.307], [-1.538, 2.664, 0.307], [0.0, 5.329, 0.307], [0.0, 0.0, 0.307], [1.538, 2.664, 0.307], [3.077, 5.329, 0.307], [-4.615, 2.664, 2.2], [-3.077, 5.329, 2.2], [-1.538, 2.664, 2.2], [0.0, 5.329, 2.2], [0.0, 0.0, 2.2], [1.538, 2.664, 2.2], [3.077, 5.329, 2.2], [0.0, 1.776, 2.831], [1.538, 4.441, 2.831], [-4.615, 4.441, 2.831], [4.615, 4.441, 2.831], [-3.077, 1.776, 2.831], [-1.538, 4.441, 2.831], [0.0, 7.105, 2.831], [-0.0, 1.775, 4.709], [1.542, 4.432, 4.709], [-4.609, 4.436, 4.714], [4.611, 4.438, 4.716], [-3.073, 1.781, 4.708], [-1.538, 4.444, 4.715], [-0.009, 7.104, 4.707], [-6.15, 3.55, 5.341], [3.079, 3.54, 5.365], [-3.068, 3.555, 5.368], [-1.546, 6.217, 5.368], [-1.542, 0.888, 5.348], [-0.0, 3.553, 5.348], [1.537, 6.216, 5.319], [1.536, 6.216, 7.171], [-6.153, 3.555, 7.212], [-1.54, 0.888, 7.223], [-0.003, 3.548, 7.222], [3.074, 3.527, 7.253], [-3.054, 3.556, 7.259], [-1.553, 6.225, 7.259], [-4.603, 2.658, 7.836], [3.056, 5.317, 7.829], [0.005, 5.341, 7.842], [0.006, 0.014, 7.855], [1.524, 2.658, 7.866], [-1.527, 2.654, 7.888], [-3.076, 5.323, 7.946], [2.81, 5.268, 9.664], [-4.49, 2.496, 9.68], [0.145, 5.506, 9.689], [0.035, 0.314, 9.71], [1.234, 2.534, 9.732], [-1.248, 2.472, 9.767], [-3.061, 5.31, 9.859], [-1.446, 6.456, 11.074], [2.841, 3.44, 11.134], [-2.888, 3.357, 11.17], [-1.799, 0.603, 11.2], [-5.868, 3.454, 11.279], [-0.03, 3.865, 11.348], [1.564, 6.263, 11.493], [-0.287, 0.584, 13.453], [-2.921, 1.486, 13.497], [-5.487, 2.243, 13.61], [1.153, 4.819, 13.623], [1.69, 2.246, 13.685], [-1.452, 5.634, 13.633], [3.749, 4.0, 13.66], [-3.596, 4.053, 13.745], [-0.931, 3.092, 13.765], [-1.958, 4.249, 15.867], [-4.509, 5.185, 15.868], [0.615, 3.381, 15.857], [2.655, 5.127, 15.856], [0.097, 5.997, 15.844], [-2.408, 6.881, 15.836], [-6.575, 3.319, 15.901], [-1.445, 1.498, 15.872], [-4.008, 2.417, 15.9], [-0.941, 7.145, 18.063], [4.191, 5.364, 18.072], [1.627, 6.248, 18.072], [-2.494, 2.654, 18.09], [-5.047, 3.566, 18.117], [0.08, 1.775, 18.102], [2.109, 3.525, 18.206], [-0.464, 4.406, 18.183], [-3.014, 5.308, 18.201]]}, "structure_relaxed_in_r2scan": {"lattice_angstrom": [[6.153, 5.329, 0.0], [-7.692, 2.664, 0.0], [1.577, -2.913, 35.432]], "species": ["V", "Pt", "Pt", "V", "V", "Pt", "Pt", "Pt", "Pt", "Si", "V", "V", "V", "Pt", "Pt", "Pt", "Pt", "Pt", "Si", "Si", "Si", "Si", "Si", "Si", "Si", "C", "C", "C", "C", "C", "C", "C", "Si", "Si", "Si", "Si", "Si", "Si", "Si", "C", "C", "C", "C", "C", "C", "C", "Si", "Si", "Si", "Si", "Si", "Si", "Si", "C", "C", "C", "C", "C", "C", "C", "Si", "Si", "Si", "Si", "Si", "Si", "Si", "C", "C", "C", "C", "C", "C", "C", "Si", "Si", "Si", "Si", "Si", "Si", "Si", "C", "C", "C", "C", "C", "C", "C", "Si", "Si", "Si", "Si", "Si", "Si", "Si", "C", "C", "C", "C", "C", "C", "C", "Si", "Si", "Si", "Si", "Si", "Si", "Si", "C", "C", "C", "C", "C", "C", "C", "Si", "Si", "Si", "Si", "Si", "Si", "Si", "C", "C", "C", "C", "C", "C", "C", "Si", "Si", "Si", "Si", "Si", "Si", "Si", "Pt", "Pt", "Pt", "Pt", "Pt", "Pt", "V", "Pt", "Pt", "Pt", "Pt", "V", "Pt", "Pt", "V", "V", "Pt", "Pt", "Pt", "V", "V", "V", "Pt", "Pt", "Pt", "Pt", "Pt", "Pt", "V", "V", "V", "Pt", "Pt", "Pt"], "cartesian_positions_angstrom": [[-0.577, 7.669, -15.177], [-2.537, 5.79, -15.121], [2.641, 4.019, -15.091], [2.109, 6.64, -15.084], [4.636, 5.807, -15.054], [0.045, 4.979, -15.051], [0.536, 2.233, -15.059], [-2.035, 3.075, -14.99], [-4.632, 3.869, -14.91], [-1.148, 6.067, -13.07], [2.223, 2.409, -12.916], [-0.635, 3.532, -12.868], [-2.98, 4.197, -12.774], [-2.718, 1.676, -12.766], [-5.46, 2.223, -12.758], [4.299, 4.228, -12.728], [1.532, 4.83, -12.684], [-0.016, 1.088, -12.68], [-1.545, 4.41, -10.436], [-4.63, 4.454, -10.433], [-3.055, 1.742, -10.417], [4.598, 4.429, -10.408], [1.547, 4.447, -10.39], [0.071, 7.13, -10.415], [0.006, 1.693, -10.399], [0.002, 3.513, -9.806], [-3.087, 3.538, -9.784], [-1.506, 6.212, -9.828], [1.559, 6.212, -9.724], [3.071, 3.549, -9.726], [-1.538, 0.859, -9.717], [-6.133, 3.544, -9.716], [-1.524, 6.213, -7.909], [-0.005, 3.536, -7.892], [-3.082, 3.551, -7.885], [3.073, 3.548, -7.861], [1.548, 6.213, -7.856], [-1.54, 0.872, -7.856], [-6.144, 3.546, -7.853], [0.0, 5.316, -7.255], [-3.067, 5.327, -7.255], [-1.542, 2.659, -7.248], [1.533, 2.659, -7.234], [-1.532, 7.98, -7.238], [-4.607, 2.661, -7.226], [3.077, 5.32, -7.218], [-4.61, 2.663, -5.346], [-3.071, 5.327, -5.36], [-1.539, 2.663, -5.356], [-0.002, 5.323, -5.36], [0.003, -0.009, -5.353], [1.536, 2.662, -5.349], [3.076, 5.325, -5.343], [-6.153, 3.549, -4.711], [3.08, 3.547, -4.712], [-3.074, 3.553, -4.712], [-1.536, 6.212, -4.713], [-1.535, 0.886, -4.713], [-0.001, 3.55, -4.713], [1.535, 6.214, -4.711], [-6.153, 3.553, -2.831], [3.077, 3.553, -2.831], [-3.077, 3.553, -2.831], [-1.538, 6.217, -2.831], [-1.538, 0.888, -2.831], [0.0, 3.553, -2.831], [1.538, 6.217, -2.831], [0.0, 1.776, -2.204], [1.538, 4.441, -2.204], [-4.615, 4.441, -2.204], [4.615, 4.441, -2.204], [-3.077, 1.776, -2.204], [-1.538, 4.441, -2.204], [0.0, 7.105, -2.204], [0.0, 1.776, -0.317], [1.538, 4.441, -0.317], [-4.615, 4.441, -0.317], [4.615, 4.441, -0.317], [-3.077, 1.776, -0.317], [-1.538, 4.441, -0.317], [0.0, 7.105, -0.317], [-4.615, 2.664, 0.307], [-3.077, 5.329, 0.307], [-1.538, 2.664, 0.307], [0.0, 5.329, 0.307], [0.0, 0.0, 0.307], [1.538, 2.664, 0.307], [3.077, 5.329, 0.307], [-4.615, 2.664, 2.2], [-3.077, 5.329, 2.2], [-1.538, 2.664, 2.2], [0.0, 5.329, 2.2], [0.0, 0.0, 2.2], [1.538, 2.664, 2.2], [3.077, 5.329, 2.2], [0.0, 1.776, 2.831], [1.538, 4.441, 2.831], [-4.615, 4.441, 2.831], [4.615, 4.441, 2.831], [-3.077, 1.776, 2.831], [-1.538, 4.441, 2.831], [0.0, 7.105, 2.831], [0.002, 1.777, 4.713], [1.546, 4.433, 4.715], [-4.605, 4.438, 4.718], [4.613, 4.435, 4.722], [-3.071, 1.784, 4.713], [-1.538, 4.446, 4.72], [-0.008, 7.104, 4.713], [-6.147, 3.552, 5.337], [3.083, 3.54, 5.367], [-3.066, 3.558, 5.368], [-1.545, 6.217, 5.371], [-1.539, 0.886, 5.341], [0.001, 3.556, 5.344], [1.539, 6.218, 5.315], [1.542, 6.218, 7.17], [-6.152, 3.558, 7.213], [-1.532, 0.889, 7.221], [0.002, 3.546, 7.224], [3.083, 3.522, 7.27], [-3.05, 3.563, 7.271], [-1.554, 6.224, 7.276], [-4.6, 2.658, 7.827], [3.061, 5.319, 7.816], [0.012, 5.343, 7.835], [0.013, 0.017, 7.85], [1.524, 2.658, 7.864], [-1.523, 2.649, 7.877], [-3.071, 5.32, 7.972], [2.828, 5.271, 9.65], [-4.482, 2.508, 9.672], [0.131, 5.552, 9.677], [0.046, 0.335, 9.71], [1.237, 2.538, 9.738], [-1.234, 2.459, 9.754], [-3.056, 5.293, 9.935], [-1.412, 6.491, 11.095], [2.824, 3.478, 11.133], [-2.871, 3.283, 11.194], [-1.792, 0.588, 11.188], [-5.812, 3.488, 11.261], [-0.061, 3.903, 11.288], [1.584, 6.258, 11.487], [-0.305, 0.576, 13.444], [-2.95, 1.44, 13.488], [-5.524, 2.212, 13.581], [1.11, 4.807, 13.593], [1.665, 2.233, 13.716], [-1.49, 5.663, 13.645], [3.708, 3.984, 13.672], [-3.601, 4.028, 13.737], [-1.001, 3.113, 13.746], [-1.971, 4.247, 15.865], [-4.518, 5.178, 15.868], [0.602, 3.376, 15.838], [2.637, 5.116, 15.863], [0.08, 5.996, 15.828], [-2.427, 6.892, 15.855], [-6.585, 3.314, 15.886], [-1.457, 1.497, 15.835], [-4.027, 2.404, 15.87], [-0.93, 7.162, 18.059], [4.207, 5.405, 18.083], [1.638, 6.255, 18.068], [-2.508, 2.677, 18.043], [-5.032, 3.57, 18.095], [0.089, 1.79, 18.082], [2.108, 3.533, 18.176], [-0.472, 4.416, 18.168], [-3.012, 5.332, 18.181]]}}, {"contact_face": "(001)", "contact_strains_percent": [-2.1, -5.4], "area_angstrom2": 57.4, "formula": "C56Pt43Si63V18", "electron_barrier_eV": 0.71, "hole_barrier_eV": 2.2, "interface_energy_J_per_m2": 0.79, "rough_electron_barrier_at_the_opposite_face_eV": 1.67, "k_mesh": [6, 4, 1], "largest_force_eV_per_angstrom": 0.088, "relaxation_settled": true, "thickest_mixed_layer_angstrom": 0.0, "contact_atoms": 61, "contact_atoms_over_3.6_angstrom_from_the_semiconductors": 46, "structure_from_the_learned_potential": {"lattice_angstrom": [[4.615, 2.664, 0.0], [-7.692, 7.993, 0.0], [1.327, 2.139, 37.836]], "species": ["Pt", "Pt", "Pt", "Pt", "Pt", "Pt", "V", "V", "V", "V", "V", "V", "Pt", "Pt", "Pt", "Pt", "Pt", "Pt", "Si", "Si", "Si", "Si", "Si", "Si", "Si", "C", "C", "C", "C", "C", "C", "C", "Si", "Si", "Si", "Si", "Si", "Si", "Si", "C", "C", "C", "C", "C", "C", "C", "Si", "Si", "Si", "Si", "Si", "Si", "Si", "C", "C", "C", "C", "C", "C", "C", "Si", "Si", "Si", "Si", "Si", "Si", "Si", "C", "C", "C", "C", "C", "C", "C", "Si", "Si", "Si", "Si", "Si", "Si", "Si", "C", "C", "C", "C", "C", "C", "C", "Si", "Si", "Si", "Si", "Si", "Si", "Si", "C", "C", "C", "C", "C", "C", "C", "Si", "Si", "Si", "Si", "Si", "Si", "Si", "C", "C", "C", "C", "C", "C", "C", "Si", "Si", "Si", "Si", "Si", "Si", "Si", "C", "C", "C", "C", "C", "C", "C", "Si", "Si", "Si", "Si", "Si", "Si", "Si", "Pt", "Pt", "Pt", "Pt", "Pt", "Pt", "Pt", "Pt", "Pt", "Pt", "Pt", "Pt", "Pt", "V", "V", "V", "V", "V", "V", "Pt", "Pt", "Pt", "Pt", "Pt", "Pt", "Pt", "Pt", "Pt", "Pt", "Pt", "Pt", "V", "V", "V", "V", "V", "V", "Pt", "Pt", "Pt", "Pt", "Pt", "Pt"], "cartesian_positions_angstrom": [[1.546, 4.348, -15.297], [-2.678, 6.342, -15.622], [-0.749, 2.996, -15.277], [-0.372, 7.677, -15.624], [3.021, 1.794, -15.407], [0.707, 0.474, -15.397], [-2.92, 4.132, -14.303], [-0.65, 5.451, -14.308], [-1.148, 1.038, -13.556], [1.14, 2.358, -13.548], [-2.451, 8.648, -14.371], [-4.786, 7.292, -14.374], [-2.792, 6.54, -12.822], [1.294, 4.76, -12.623], [3.298, 1.299, -12.668], [-1.079, 3.546, -12.566], [-0.328, 7.599, -12.815], [1.062, -0.155, -12.64], [-6.183, 7.146, -10.4], [-0.01, 1.798, -10.443], [-1.515, 4.386, -10.384], [-0.015, 7.13, -10.476], [1.513, 4.458, -10.347], [-3.062, 7.078, -10.483], [3.082, 1.75, -10.387], [-3.064, 8.854, -9.765], [0.013, 3.536, -9.688], [3.08, 3.553, -9.79], [-3.097, 3.583, -9.749], [-1.523, 6.193, -9.809], [-4.627, 6.244, -9.808], [-6.169, 8.911, -9.733], [-3.086, 3.567, -7.868], [-1.533, 6.216, -7.9], [-3.071, 8.872, -7.879], [0.002, 3.546, -7.83], [-4.615, 6.228, -7.902], [3.082, 3.555, -7.879], [-6.16, 8.893, -7.856], [-0.003, 5.334, -7.243], [-1.529, 7.991, -7.265], [-3.078, 5.344, -7.26], [-1.547, 2.664, -7.242], [-3.078, 10.654, -7.25], [1.548, 2.669, -7.231], [-4.617, 7.996, -7.256], [-4.613, 7.992, -5.358], [-3.076, 5.335, -5.36], [-1.534, 7.992, -5.362], [-1.541, 2.664, -5.347], [-0.002, 5.334, -5.35], [-0.001, -0.002, -5.353], [1.544, 2.666, -5.343], [1.539, 0.886, -4.72], [-4.614, 6.217, -4.723], [-3.074, 8.879, -4.724], [-3.078, 3.558, -4.72], [-1.54, 6.219, -4.72], [3.08, 3.553, -4.714], [0.0, 3.555, -4.719], [1.538, 0.888, -2.831], [-4.615, 6.217, -2.831], [-3.077, 8.882, -2.831], [-3.077, 3.553, -2.831], [-1.538, 6.217, -2.831], [3.077, 3.553, -2.831], [0.0, 3.553, -2.831], [0.0, 1.776, -2.204], [-6.153, 7.105, -2.204], [-4.615, 9.77, -2.204], [0.0, 7.105, -2.204], [-3.077, 7.105, -2.204], [1.538, 4.441, -2.204], [-1.538, 4.441, -2.204], [0.0, 1.776, -0.317], [-6.153, 7.105, -0.317], [-4.615, 9.77, -0.317], [0.0, 7.105, -0.317], [-3.077, 7.105, -0.317], [1.538, 4.441, -0.317], [-1.538, 4.441, -0.317], [-4.615, 7.993, 0.307], [-3.077, 5.329, 0.307], [-1.538, 7.993, 0.307], [-1.538, 2.664, 0.307], [0.0, 5.329, 0.307], [0.0, 0.0, 0.307], [1.538, 2.664, 0.307], [-4.615, 7.993, 2.2], [-3.077, 5.329, 2.2], [-1.538, 7.993, 2.2], [-1.538, 2.664, 2.2], [0.0, 5.329, 2.2], [0.0, 0.0, 2.2], [1.538, 2.664, 2.2], [0.0, 1.776, 2.831], [-6.153, 7.105, 2.831], [-4.615, 9.77, 2.831], [0.0, 7.105, 2.831], [-3.077, 7.105, 2.831], [1.538, 4.441, 2.831], [-1.538, 4.441, 2.831], [0.001, 1.775, 4.715], [-6.151, 7.103, 4.708], [-4.615, 9.77, 4.708], [0.004, 7.104, 4.714], [-3.076, 7.104, 4.714], [1.54, 4.441, 4.714], [-1.54, 4.438, 4.711], [1.542, 0.882, 5.341], [-4.614, 6.214, 5.353], [-3.078, 8.885, 5.34], [-3.077, 3.55, 5.366], [-1.531, 6.21, 5.344], [3.076, 3.551, 5.354], [-0.0, 3.558, 5.348], [0.004, 3.551, 7.224], [-1.534, 6.216, 7.219], [-3.086, 8.884, 7.217], [-6.153, 8.869, 7.219], [3.073, 3.542, 7.24], [-4.624, 6.215, 7.239], [-3.069, 3.554, 7.256], [-1.526, 2.667, 7.86], [-3.064, 5.333, 7.856], [1.528, 2.65, 7.84], [-1.555, 7.984, 7.832], [-4.616, 7.996, 7.867], [-7.688, 7.988, 7.87], [0.001, 5.328, 7.914], [-1.329, 2.577, 9.721], [1.248, 2.405, 9.694], [-1.91, 7.858, 9.683], [-3.034, 5.549, 9.716], [-4.317, 7.87, 9.731], [0.043, 0.324, 9.734], [0.075, 5.378, 9.802], [-2.902, 3.65, 11.063], [-4.857, 6.001, 10.996], [2.772, 3.444, 11.025], [-5.824, 8.669, 11.347], [-3.095, 9.27, 11.328], [0.004, 3.654, 11.356], [-1.448, 6.166, 11.375], [-0.299, 1.336, 13.269], [-3.62, 7.075, 13.224], [0.391, 5.502, 13.548], [-1.304, 8.376, 13.363], [1.992, 2.678, 13.418], [-1.921, 4.178, 13.579], [-3.496, 9.533, 14.228], [-5.817, 8.203, 14.235], [-1.714, 6.42, 14.943], [0.107, 3.259, 15.019], [2.454, 4.603, 15.04], [-4.004, 5.116, 14.986], [2.328, 2.095, 16.09], [0.342, 5.56, 16.317], [-1.6, 8.893, 15.969], [0.021, 0.769, 16.072], [-1.965, 4.231, 16.339], [-3.902, 7.562, 15.936], [2.512, 4.454, 17.696], [-4.129, 5.298, 17.818], [-5.674, 7.975, 18.071], [0.204, 3.122, 17.693], [-1.822, 6.631, 17.819], [-3.37, 9.309, 18.071], [-1.947, 4.184, 18.936], [-3.684, 7.188, 19.576], [2.184, 2.351, 19.245], [0.357, 5.515, 18.925], [-1.379, 8.521, 19.575], [-0.121, 1.018, 19.248], [2.357, 4.718, 20.434], [-3.814, 4.751, 20.691], [-5.831, 8.244, 20.814], [0.051, 3.386, 20.433], [-1.505, 6.084, 20.693], [-3.525, 9.576, 20.813]]}, "structure_relaxed_in_r2scan": {"lattice_angstrom": [[4.615, 2.664, 0.0], [-7.692, 7.993, 0.0], [1.281, 2.147, 37.774]], "species": ["Pt", "Pt", "Pt", "Pt", "Pt", "Pt", "V", "V", "V", "V", "V", "V", "Pt", "Pt", "Pt", "Pt", "Pt", "Pt", "Si", "Si", "Si", "Si", "Si", "Si", "Si", "C", "C", "C", "C", "C", "C", "C", "Si", "Si", "Si", "Si", "Si", "Si", "Si", "C", "C", "C", "C", "C", "C", "C", "Si", "Si", "Si", "Si", "Si", "Si", "Si", "C", "C", "C", "C", "C", "C", "C", "Si", "Si", "Si", "Si", "Si", "Si", "Si", "C", "C", "C", "C", "C", "C", "C", "Si", "Si", "Si", "Si", "Si", "Si", "Si", "C", "C", "C", "C", "C", "C", "C", "Si", "Si", "Si", "Si", "Si", "Si", "Si", "C", "C", "C", "C", "C", "C", "C", "Si", "Si", "Si", "Si", "Si", "Si", "Si", "C", "C", "C", "C", "C", "C", "C", "Si", "Si", "Si", "Si", "Si", "Si", "Si", "C", "C", "C", "C", "C", "C", "C", "Si", "Si", "Si", "Si", "Si", "Si", "Si", "Pt", "Pt", "Pt", "Pt", "Pt", "Pt", "Pt", "Pt", "Pt", "Pt", "Pt", "Pt", "Pt", "V", "V", "V", "V", "V", "V", "Pt", "Pt", "Pt", "Pt", "Pt", "Pt", "Pt", "Pt", "Pt", "Pt", "Pt", "Pt", "V", "V", "V", "V", "V", "V", "Pt", "Pt", "Pt", "Pt", "Pt", "Pt"], "cartesian_positions_angstrom": [[1.549, 4.397, -15.341], [-2.674, 6.389, -15.617], [-0.75, 3.052, -15.314], [-0.368, 7.726, -15.617], [3.044, 1.804, -15.362], [0.728, 0.488, -15.335], [-2.909, 4.155, -14.337], [-0.633, 5.484, -14.346], [-1.155, 1.108, -13.546], [1.123, 2.422, -13.554], [-2.438, 8.68, -14.313], [-4.77, 7.32, -14.318], [-2.78, 6.562, -12.812], [1.286, 4.808, -12.651], [3.268, 1.376, -12.667], [-1.108, 3.632, -12.609], [-0.287, 7.574, -12.818], [1.056, -0.114, -12.619], [-6.183, 7.145, -10.402], [0.006, 1.775, -10.426], [-1.514, 4.386, -10.39], [-0.014, 7.122, -10.46], [1.519, 4.46, -10.359], [-3.062, 7.072, -10.466], [3.088, 1.741, -10.367], [-3.058, 8.846, -9.757], [0.02, 3.529, -9.706], [3.079, 3.549, -9.783], [-3.093, 3.579, -9.749], [-1.522, 6.186, -9.798], [-4.629, 6.237, -9.803], [-6.16, 8.9, -9.712], [-3.087, 3.563, -7.869], [-1.534, 6.206, -7.895], [-3.07, 8.863, -7.874], [0.005, 3.539, -7.841], [-4.619, 6.223, -7.898], [3.08, 3.551, -7.876], [-6.16, 8.887, -7.845], [-0.002, 5.325, -7.24], [-1.53, 7.982, -7.253], [-3.08, 5.338, -7.252], [-1.546, 2.662, -7.238], [-3.08, 10.648, -7.24], [1.546, 2.665, -7.219], [-4.616, 7.989, -7.242], [-4.615, 7.989, -5.353], [-3.079, 5.332, -5.358], [-1.535, 7.989, -5.358], [-1.543, 2.662, -5.35], [-0.003, 5.329, -5.351], [-0.003, -0.005, -5.35], [1.542, 2.664, -5.34], [1.537, 0.884, -4.714], [-4.616, 6.215, -4.715], [-3.076, 8.877, -4.717], [-3.079, 3.554, -4.716], [-1.541, 6.216, -4.715], [3.078, 3.552, -4.709], [-0.002, 3.551, -4.713], [1.538, 0.888, -2.831], [-4.615, 6.217, -2.831], [-3.077, 8.882, -2.831], [-3.077, 3.553, -2.831], [-1.538, 6.217, -2.831], [3.077, 3.553, -2.831], [0.0, 3.553, -2.831], [0.0, 1.776, -2.204], [-6.153, 7.105, -2.204], [-4.615, 9.77, -2.204], [0.0, 7.105, -2.204], [-3.077, 7.105, -2.204], [1.538, 4.441, -2.204], [-1.538, 4.441, -2.204], [0.0, 1.776, -0.317], [-6.153, 7.105, -0.317], [-4.615, 9.77, -0.317], [0.0, 7.105, -0.317], [-3.077, 7.105, -0.317], [1.538, 4.441, -0.317], [-1.538, 4.441, -0.317], [-4.615, 7.993, 0.307], [-3.077, 5.329, 0.307], [-1.538, 7.993, 0.307], [-1.538, 2.664, 0.307], [0.0, 5.329, 0.307], [0.0, 0.0, 0.307], [1.538, 2.664, 0.307], [-4.615, 7.993, 2.2], [-3.077, 5.329, 2.2], [-1.538, 7.993, 2.2], [-1.538, 2.664, 2.2], [0.0, 5.329, 2.2], [0.0, 0.0, 2.2], [1.538, 2.664, 2.2], [0.0, 1.776, 2.831], [-6.153, 7.105, 2.831], [-4.615, 9.77, 2.831], [0.0, 7.105, 2.831], [-3.077, 7.105, 2.831], [1.538, 4.441, 2.831], [-1.538, 4.441, 2.831], [0.001, 1.774, 4.717], [-6.151, 7.102, 4.711], [-4.615, 9.77, 4.711], [0.005, 7.104, 4.718], [-3.076, 7.104, 4.717], [1.542, 4.441, 4.718], [-1.539, 4.438, 4.715], [1.542, 0.882, 5.339], [-4.615, 6.216, 5.353], [-3.078, 8.885, 5.338], [-3.076, 3.549, 5.363], [-1.531, 6.212, 5.342], [3.078, 3.55, 5.354], [0.002, 3.558, 5.344], [0.006, 3.551, 7.223], [-1.534, 6.216, 7.219], [-3.083, 8.881, 7.216], [-6.154, 8.871, 7.218], [3.078, 3.541, 7.245], [-4.622, 6.217, 7.244], [-3.067, 3.552, 7.258], [-1.522, 2.664, 7.854], [-3.065, 5.334, 7.849], [1.527, 2.649, 7.841], [-1.556, 7.983, 7.835], [-4.615, 8.0, 7.868], [-7.682, 7.984, 7.87], [0.002, 5.326, 7.909], [-1.35, 2.586, 9.718], [1.278, 2.427, 9.7], [-1.876, 7.874, 9.692], [-3.047, 5.504, 9.709], [-4.342, 7.9, 9.74], [0.06, 0.281, 9.742], [0.082, 5.373, 9.8], [-2.885, 3.646, 11.076], [-4.834, 6.043, 11.007], [2.827, 3.438, 11.032], [-5.89, 8.682, 11.374], [-3.112, 9.205, 11.368], [0.025, 3.645, 11.333], [-1.458, 6.174, 11.325], [-0.294, 1.351, 13.268], [-3.583, 7.041, 13.231], [0.347, 5.518, 13.545], [-1.274, 8.348, 13.35], [1.998, 2.688, 13.39], [-1.957, 4.192, 13.59], [-3.474, 9.505, 14.169], [-5.811, 8.201, 14.175], [-1.727, 6.43, 14.977], [0.093, 3.275, 14.984], [2.427, 4.616, 15.041], [-4.021, 5.119, 15.046], [2.32, 2.117, 16.038], [0.332, 5.555, 16.32], [-1.593, 8.893, 15.953], [0.012, 0.793, 16.005], [-1.976, 4.228, 16.351], [-3.896, 7.561, 15.922], [2.504, 4.459, 17.667], [-4.127, 5.271, 17.828], [-5.706, 8.027, 18.008], [0.196, 3.126, 17.654], [-1.82, 6.608, 17.82], [-3.401, 9.361, 18.011], [-1.935, 4.163, 18.965], [-3.728, 7.254, 19.515], [2.179, 2.35, 19.161], [0.363, 5.49, 18.931], [-1.421, 8.59, 19.516], [-0.129, 1.021, 19.182], [2.388, 4.645, 20.409], [-3.865, 4.836, 20.626], [-5.864, 8.288, 20.771], [0.084, 3.313, 20.403], [-1.558, 6.17, 20.622], [-3.558, 9.621, 20.772]]}}, {"contact_face": "(001)", "contact_strains_percent": [1.3, -2.1], "area_angstrom2": 41.0, "formula": "C40Pt29Si47V12", "electron_barrier_eV": 0.86, "hole_barrier_eV": 2.05, "interface_energy_J_per_m2": 1.17, "rough_electron_barrier_at_the_opposite_face_eV": 1.18, "k_mesh": [6, 4, 1], "largest_force_eV_per_angstrom": 0.102, "relaxation_settled": true, "thickest_mixed_layer_angstrom": 1.6, "contact_atoms": 41, "contact_atoms_over_3.6_angstrom_from_the_semiconductors": 21, "structure_from_the_learned_potential": {"lattice_angstrom": [[4.615, 2.664, 0.0], [-6.153, 5.329, 0.0], [0.16, -2.935, 37.763]], "species": ["V", "V", "V", "V", "Si", "Pt", "Pt", "Pt", "Pt", "Pt", "Si", "Si", "Si", "Si", "Si", "C", "C", "C", "C", "C", "Si", "Si", "Si", "Si", "Si", "C", "C", "C", "C", "C", "Si", "Si", "Si", "Si", "Si", "C", "C", "C", "C", "C", "Si", "Si", "Si", "Si", "Si", "C", "C", "C", "C", "C", "Si", "Si", "Si", "Si", "Si", "C", "C", "C", "C", "C", "Si", "Si", "Si", "Si", "Si", "C", "C", "C", "C", "C", "Si", "Si", "Si", "Si", "Si", "C", "C", "C", "C", "C", "Si", "Si", "Si", "Si", "Si", "C", "C", "C", "C", "C", "Si", "Si", "Si", "Si", "Si", "Pt", "Pt", "Pt", "Pt", "Si", "Pt", "Pt", "Pt", "Pt", "V", "V", "V", "V", "Pt", "Pt", "Pt", "Pt", "Pt", "Pt", "Pt", "Pt", "V", "V", "V", "V", "Pt", "Pt", "Pt", "Pt", "Pt", "Pt", "Pt", "Pt"], "cartesian_positions_angstrom": [[-2.955, 4.18, -14.775], [-0.651, 5.519, -14.769], [3.532, 3.604, -14.767], [1.276, 2.3, -14.767], [-5.257, 5.652, -13.206], [-2.984, 6.983, -12.975], [1.701, 4.148, -12.918], [-0.367, 2.399, -12.719], [-1.711, 4.644, -12.619], [-4.25, 3.703, -12.498], [-3.064, 7.096, -10.53], [1.54, 4.434, -10.496], [-0.028, 1.814, -10.419], [-1.536, 4.446, -10.303], [-4.621, 4.421, -10.302], [1.528, 0.905, -9.831], [3.075, 3.542, -9.819], [0.019, 3.568, -9.738], [-1.563, 6.232, -9.72], [-3.068, 3.529, -9.714], [3.08, 3.552, -7.908], [1.539, 0.901, -7.901], [0.011, 3.556, -7.855], [-1.55, 6.227, -7.846], [-3.077, 3.541, -7.837], [1.55, 2.666, -7.256], [0.003, 0.015, -7.259], [-1.529, 2.656, -7.249], [-3.088, 5.331, -7.248], [-0.009, 5.33, -7.232], [-3.082, 5.331, -5.35], [-1.534, 2.66, -5.352], [-0.002, 5.329, -5.342], [0.002, 0.008, -5.357], [1.545, 2.664, -5.355], [1.538, 0.891, -4.718], [-3.074, 3.552, -4.72], [-1.541, 6.222, -4.721], [3.078, 3.552, -4.718], [0.003, 3.55, -4.72], [1.538, 0.888, -2.831], [-3.077, 3.553, -2.831], [-1.538, 6.217, -2.831], [3.077, 3.553, -2.831], [0.0, 3.553, -2.831], [0.0, 1.776, -2.204], [-4.615, 4.441, -2.204], [-3.077, 7.105, -2.204], [1.538, 4.441, -2.204], [-1.538, 4.441, -2.204], [0.0, 1.776, -0.317], [-4.615, 4.441, -0.317], [-3.077, 7.105, -0.317], [1.538, 4.441, -0.317], [-1.538, 4.441, -0.317], [-3.077, 5.329, 0.307], [-1.538, 2.664, 0.307], [0.0, 5.329, 0.307], [0.0, 0.0, 0.307], [1.538, 2.664, 0.307], [-3.077, 5.329, 2.2], [-1.538, 2.664, 2.2], [0.0, 5.329, 2.2], [0.0, 0.0, 2.2], [1.538, 2.664, 2.2], [0.0, 1.776, 2.831], [-4.615, 4.441, 2.831], [-3.077, 7.105, 2.831], [1.538, 4.441, 2.831], [-1.538, 4.441, 2.831], [0.0, 1.78, 4.708], [-4.615, 4.438, 4.712], [-3.074, 7.098, 4.707], [1.535, 4.441, 4.714], [-1.539, 4.437, 4.722], [1.534, 0.887, 5.333], [-3.082, 3.55, 5.365], [-1.531, 6.211, 5.357], [3.078, 3.549, 5.321], [-0.0, 3.556, 5.372], [3.078, 3.537, 7.183], [1.529, 0.89, 7.205], [-1.534, 6.215, 7.241], [-3.083, 3.554, 7.252], [0.009, 3.552, 7.266], [-3.091, 5.341, 7.842], [1.557, 2.66, 7.844], [-1.544, 2.638, 7.839], [-0.001, 0.002, 7.843], [0.006, 5.333, 7.939], [-3.159, 5.622, 9.692], [-1.55, 2.513, 9.682], [1.848, 2.544, 9.706], [4.348, 2.614, 9.707], [-0.017, 5.373, 9.839], [-1.733, 4.391, 11.016], [0.124, 1.841, 11.075], [-4.736, 4.62, 11.205], [1.556, 4.327, 11.251], [-2.159, 6.288, 12.542], [3.881, 3.22, 13.335], [1.728, 1.579, 13.314], [-0.269, 4.93, 13.394], [-2.607, 3.597, 13.452], [-4.749, 4.639, 14.729], [1.824, 3.961, 14.764], [-0.476, 2.688, 14.824], [-2.426, 5.928, 14.958], [1.614, 1.644, 16.061], [-0.295, 4.973, 16.12], [3.927, 2.974, 16.075], [-2.614, 3.626, 16.132], [1.823, 3.948, 17.605], [-4.736, 4.654, 17.598], [-0.49, 2.628, 17.598], [-2.427, 5.982, 17.628], [-2.616, 3.631, 18.929], [1.615, 1.635, 18.955], [-0.301, 4.97, 18.918], [3.928, 2.971, 18.958], [1.791, 3.997, 20.301], [-4.71, 4.602, 20.307], [-0.514, 2.671, 20.3], [-2.402, 5.934, 20.315], [-2.602, 3.622, 21.936], [1.614, 1.642, 21.856], [-0.299, 4.961, 21.968], [3.925, 2.972, 21.84]]}, "structure_relaxed_in_r2scan": {"lattice_angstrom": [[4.615, 2.664, 0.0], [-6.153, 5.329, 0.0], [0.392, -3.191, 37.712]], "species": ["V", "V", "V", "V", "Si", "Pt", "Pt", "Pt", "Pt", "Pt", "Si", "Si", "Si", "Si", "Si", "C", "C", "C", "C", "C", "Si", "Si", "Si", "Si", "Si", "C", "C", "C", "C", "C", "Si", "Si", "Si", "Si", "Si", "C", "C", "C", "C", "C", "Si", "Si", "Si", "Si", "Si", "C", "C", "C", "C", "C", "Si", "Si", "Si", "Si", "Si", "C", "C", "C", "C", "C", "Si", "Si", "Si", "Si", "Si", "C", "C", "C", "C", "C", "Si", "Si", "Si", "Si", "Si", "C", "C", "C", "C", "C", "Si", "Si", "Si", "Si", "Si", "C", "C", "C", "C", "C", "Si", "Si", "Si", "Si", "Si", "Pt", "Pt", "Pt", "Pt", "Si", "Pt", "Pt", "Pt", "Pt", "V", "V", "V", "V", "Pt", "Pt", "Pt", "Pt", "Pt", "Pt", "Pt", "Pt", "V", "V", "V", "V", "Pt", "Pt", "Pt", "Pt", "Pt", "Pt", "Pt", "Pt"], "cartesian_positions_angstrom": [[-3.187, 4.635, -14.72], [-0.946, 5.928, -14.7], [3.36, 3.745, -14.734], [1.142, 2.466, -14.733], [-5.325, 5.583, -13.255], [-3.021, 6.935, -13.04], [1.7, 4.047, -12.795], [-0.365, 2.3, -12.64], [-1.624, 4.512, -12.706], [-4.175, 3.608, -12.518], [-3.058, 7.085, -10.535], [1.546, 4.412, -10.43], [-0.018, 1.792, -10.37], [-1.52, 4.423, -10.367], [-4.608, 4.398, -10.337], [1.545, 0.878, -9.84], [3.089, 3.515, -9.786], [0.022, 3.553, -9.706], [-1.548, 6.211, -9.764], [-3.052, 3.53, -9.726], [3.086, 3.532, -7.89], [1.55, 0.882, -7.902], [0.013, 3.547, -7.844], [-1.541, 6.214, -7.874], [-3.068, 3.536, -7.848], [1.553, 2.648, -7.247], [0.014, -0.004, -7.256], [-1.529, 2.645, -7.239], [-3.075, 5.322, -7.249], [-0.001, 5.326, -7.232], [-3.075, 5.326, -5.353], [-1.535, 2.654, -5.349], [0.0, 5.325, -5.346], [0.008, -0.004, -5.358], [1.547, 2.655, -5.353], [1.542, 0.882, -4.717], [-3.073, 3.549, -4.718], [-1.538, 6.214, -4.718], [3.082, 3.544, -4.718], [0.005, 3.546, -4.719], [1.538, 0.888, -2.831], [-3.077, 3.553, -2.831], [-1.538, 6.217, -2.831], [3.077, 3.553, -2.831], [0.0, 3.553, -2.831], [0.0, 1.776, -2.204], [-4.615, 4.441, -2.204], [-3.077, 7.105, -2.204], [1.538, 4.441, -2.204], [-1.538, 4.441, -2.204], [0.0, 1.776, -0.317], [-4.615, 4.441, -0.317], [-3.077, 7.105, -0.317], [1.538, 4.441, -0.317], [-1.538, 4.441, -0.317], [-3.077, 5.329, 0.307], [-1.538, 2.664, 0.307], [0.0, 5.329, 0.307], [0.0, 0.0, 0.307], [1.538, 2.664, 0.307], [-3.077, 5.329, 2.2], [-1.538, 2.664, 2.2], [0.0, 5.329, 2.2], [0.0, 0.0, 2.2], [1.538, 2.664, 2.2], [0.0, 1.776, 2.831], [-4.615, 4.441, 2.831], [-3.077, 7.105, 2.831], [1.538, 4.441, 2.831], [-1.538, 4.441, 2.831], [-0.005, 1.782, 4.709], [-4.62, 4.436, 4.72], [-3.08, 7.101, 4.71], [1.528, 4.441, 4.718], [-1.545, 4.436, 4.731], [1.528, 0.889, 5.321], [-3.086, 3.546, 5.368], [-1.542, 6.213, 5.36], [3.072, 3.551, 5.31], [-0.005, 3.553, 5.369], [3.07, 3.547, 7.174], [1.519, 0.9, 7.193], [-1.55, 6.221, 7.256], [-3.088, 3.547, 7.271], [0.002, 3.543, 7.272], [-3.117, 5.339, 7.836], [1.558, 2.663, 7.841], [-1.544, 2.63, 7.852], [-0.009, 0.02, 7.829], [-0.012, 5.325, 7.93], [-3.329, 5.552, 9.684], [-1.501, 2.423, 9.716], [1.929, 2.585, 9.713], [4.339, 2.83, 9.694], [-0.113, 5.309, 9.821], [-1.877, 4.374, 10.969], [0.25, 1.942, 11.2], [-4.922, 4.542, 11.152], [1.478, 4.425, 11.244], [-2.235, 6.184, 12.548], [3.996, 3.11, 13.37], [1.756, 1.596, 13.405], [-0.222, 5.007, 13.417], [-2.582, 3.7, 13.468], [-4.693, 4.678, 14.817], [1.881, 3.961, 14.736], [-0.462, 2.733, 14.816], [-2.385, 5.975, 14.994], [1.648, 1.699, 16.133], [-0.253, 4.988, 16.135], [3.961, 3.025, 16.119], [-2.568, 3.644, 16.143], [1.846, 4.001, 17.639], [-4.69, 4.666, 17.608], [-0.467, 2.676, 17.635], [-2.379, 5.989, 17.646], [-2.589, 3.665, 18.958], [1.644, 1.665, 18.918], [-0.264, 4.999, 18.967], [3.962, 3.003, 18.899], [1.875, 3.93, 20.327], [-4.736, 4.724, 20.318], [-0.433, 2.601, 20.33], [-2.429, 6.066, 20.335], [-2.584, 3.657, 21.742], [1.632, 1.677, 22.024], [-0.279, 4.991, 21.799], [3.948, 2.999, 22.048]]}}, {"contact_face": "(110)", "contact_strains_percent": [0.6, -2.7], "area_angstrom2": 57.4, "formula": "C63Pt33Si72V16", "electron_barrier_eV": 0.86, "hole_barrier_eV": 2.05, "interface_energy_J_per_m2": 1.24, "rough_electron_barrier_at_the_opposite_face_eV": 1.54, "k_mesh": [4, 4, 1], "largest_force_eV_per_angstrom": 0.11, "relaxation_settled": true, "thickest_mixed_layer_angstrom": 2.8, "contact_atoms": 49, "contact_atoms_over_3.6_angstrom_from_the_semiconductors": 25, "structure_from_the_learned_potential": {"lattice_angstrom": [[6.153, 5.329, 0.0], [-7.692, 2.664, 0.0], [-0.236, -3.1, 37.792]], "species": ["Si", "V", "V", "V", "Pt", "Pt", "Pt", "Pt", "Pt", "Si", "V", "V", "V", "Pt", "Pt", "Pt", "Pt", "Pt", "Si", "Si", "Si", "Si", "Si", "Si", "Si", "C", "C", "C", "C", "C", "C", "C", "Si", "Si", "Si", "Si", "Si", "Si", "Si", "C", "C", "C", "C", "C", "C", "C", "Si", "Si", "Si", "Si", "Si", "Si", "Si", "C", "C", "C", "C", "C", "C", "C", "Si", "Si", "Si", "Si", "Si", "Si", "Si", "C", "C", "C", "C", "C", "C", "C", "Si", "Si", "Si", "Si", "Si", "Si", "Si", "C", "C", "C", "C", "C", "C", "C", "Si", "Si", "Si", "Si", "Si", "Si", "Si", "C", "C", "C", "C", "C", "C", "C", "Si", "Si", "Si", "Si", "Si", "Si", "Si", "C", "C", "C", "C", "C", "C", "C", "Si", "Si", "Si", "Si", "Si", "Si", "Si", "C", "C", "C", "C", "C", "C", "C", "Si", "Si", "Si", "Si", "Si", "Si", "Si", "C", "C", "C", "C", "C", "C", "C", "Si", "Si", "Si", "Si", "Si", "Si", "Si", "Pt", "Pt", "Pt", "Pt", "Pt", "V", "Pt", "Pt", "Pt", "Pt", "Pt", "Pt", "V", "V", "V", "V", "V", "V", "Pt", "Pt", "Pt", "Pt", "Pt", "Pt", "V", "V", "V", "Pt", "Pt", "Pt", "Pt", "Pt", "Pt"], "cartesian_positions_angstrom": [[0.706, 4.517, -15.27], [-1.974, 5.471, -15.257], [1.178, 1.785, -15.067], [2.743, 6.413, -15.057], [-3.968, 3.668, -15.055], [-1.265, 2.923, -15.058], [3.106, 3.738, -15.029], [0.128, 7.118, -15.005], [5.211, 5.481, -14.927], [-0.325, 5.813, -13.024], [-4.402, 2.226, -13.016], [0.246, 2.82, -13.004], [-3.065, 6.63, -12.919], [1.864, 4.78, -12.807], [-2.069, 4.218, -12.767], [-4.873, 4.763, -12.703], [-2.093, 1.354, -12.629], [-7.004, 2.865, -12.498], [1.573, 4.469, -10.47], [0.019, 1.668, -10.447], [-1.583, 4.433, -10.443], [4.602, 4.427, -10.411], [-3.021, 1.775, -10.413], [-4.639, 4.475, -10.389], [-0.053, 7.175, -10.374], [0.004, 3.53, -9.908], [1.53, 6.252, -9.827], [-1.538, 6.195, -9.76], [-3.096, 3.55, -9.759], [3.059, 3.573, -9.719], [-1.522, 0.863, -9.718], [-6.138, 3.578, -9.667], [0.006, 3.543, -7.939], [1.538, 6.23, -7.901], [-1.542, 6.21, -7.873], [-3.081, 3.553, -7.87], [3.071, 3.564, -7.855], [-1.531, 0.884, -7.846], [-6.15, 3.558, -7.818], [0.007, 5.319, -7.283], [-1.529, 2.673, -7.264], [3.069, 5.342, -7.246], [-3.081, 5.328, -7.242], [1.529, 2.677, -7.239], [-4.61, 2.661, -7.232], [-1.536, 7.984, -7.228], [-4.61, 2.662, -5.345], [-3.077, 5.329, -5.351], [-1.531, 2.671, -5.36], [0.004, 5.325, -5.368], [0.0, -0.005, -5.343], [1.533, 2.672, -5.349], [3.074, 5.335, -5.352], [-6.152, 3.554, -4.717], [3.076, 3.556, -4.718], [-3.073, 3.552, -4.719], [-1.535, 6.212, -4.72], [-1.538, 0.892, -4.72], [-0.0, 3.557, -4.717], [1.536, 6.216, -4.718], [-6.153, 3.553, -2.831], [3.077, 3.553, -2.831], [-3.077, 3.553, -2.831], [-1.538, 6.217, -2.831], [-1.538, 0.888, -2.831], [0.0, 3.553, -2.831], [1.538, 6.217, -2.831], [0.0, 1.776, -2.204], [1.538, 4.441, -2.204], [-4.615, 4.441, -2.204], [4.615, 4.441, -2.204], [-3.077, 1.776, -2.204], [-1.538, 4.441, -2.204], [0.0, 7.105, -2.204], [0.0, 1.776, -0.317], [1.538, 4.441, -0.317], [-4.615, 4.441, -0.317], [4.615, 4.441, -0.317], [-3.077, 1.776, -0.317], [-1.538, 4.441, -0.317], [0.0, 7.105, -0.317], [-4.615, 2.664, 0.307], [-3.077, 5.329, 0.307], [-1.538, 2.664, 0.307], [0.0, 5.329, 0.307], [0.0, 0.0, 0.307], [1.538, 2.664, 0.307], [3.077, 5.329, 0.307], [-4.615, 2.664, 2.2], [-3.077, 5.329, 2.2], [-1.538, 2.664, 2.2], [0.0, 5.329, 2.2], [0.0, 0.0, 2.2], [1.538, 2.664, 2.2], [3.077, 5.329, 2.2], [0.0, 1.776, 2.831], [1.538, 4.441, 2.831], [-4.615, 4.441, 2.831], [4.615, 4.441, 2.831], [-3.077, 1.776, 2.831], [-1.538, 4.441, 2.831], [0.0, 7.105, 2.831], [0.0, 1.773, 4.717], [1.537, 4.439, 4.715], [-4.617, 4.438, 4.718], [4.612, 4.44, 4.715], [-3.074, 1.774, 4.715], [-1.538, 4.44, 4.717], [0.002, 7.105, 4.716], [-6.155, 3.549, 5.354], [3.071, 3.551, 5.347], [-3.076, 3.548, 5.346], [-1.539, 6.222, 5.341], [-1.536, 0.886, 5.354], [0.001, 3.547, 5.349], [1.543, 6.216, 5.347], [-1.54, 6.226, 7.218], [-3.079, 3.546, 7.225], [3.071, 3.547, 7.227], [1.545, 6.217, 7.228], [0.0, 3.541, 7.23], [-1.534, 0.885, 7.24], [-6.157, 3.548, 7.24], [-0.002, 5.327, 7.824], [-3.077, 5.328, 7.826], [3.086, 5.321, 7.871], [-1.541, 2.661, 7.873], [-4.62, 2.665, 7.874], [1.538, 2.651, 7.886], [-0.001, 0.003, 7.897], [-0.009, 5.336, 9.684], [-3.081, 5.328, 9.687], [3.097, 5.31, 9.762], [-1.546, 2.674, 9.763], [-4.616, 2.669, 9.766], [1.546, 2.64, 9.787], [-0.001, 0.002, 9.808], [1.541, 6.199, 10.315], [-1.548, 6.2, 10.348], [0.006, 3.576, 10.354], [-3.08, 3.571, 10.364], [3.088, 3.53, 10.389], [-1.544, 0.915, 10.454], [-6.152, 3.522, 10.493], [1.496, 6.027, 12.143], [0.079, 3.867, 12.186], [-1.673, 5.929, 12.213], [-3.142, 3.912, 12.218], [3.231, 3.271, 12.274], [-1.56, 1.029, 12.351], [-6.136, 3.39, 12.429], [-4.333, 2.433, 13.607], [3.071, 5.119, 13.629], [-1.52, 3.032, 13.663], [-1.709, 7.68, 13.689], [1.405, 2.682, 13.703], [0.058, 5.49, 14.008], [-2.415, 5.007, 15.484], [0.324, 1.375, 15.948], [1.883, 6.013, 15.93], [0.055, 4.031, 16.004], [-4.657, 3.488, 16.054], [4.485, 4.935, 16.047], [-0.61, 6.859, 16.058], [2.545, 3.295, 16.132], [-2.229, 2.357, 16.14], [1.385, 4.5, 18.274], [-3.242, 3.615, 18.257], [-0.16, 0.031, 18.268], [-0.712, 2.663, 18.249], [-5.316, 1.806, 18.215], [3.946, 3.541, 18.278], [-2.719, 0.925, 18.247], [-1.176, 5.366, 18.148], [1.901, 1.86, 18.269], [0.364, 5.634, 20.39], [-4.246, 4.77, 20.512], [-1.222, 1.205, 20.429], [-1.71, 3.876, 20.496], [-6.364, 2.952, 20.508], [2.907, 4.738, 20.512], [-3.749, 2.144, 20.472], [-2.172, 6.529, 20.492], [0.898, 2.975, 20.532]]}, "structure_relaxed_in_r2scan": {"lattice_angstrom": [[6.153, 5.329, 0.0], [-7.692, 2.664, 0.0], [-0.177, -3.037, 37.768]], "species": ["Si", "V", "V", "V", "Pt", "Pt", "Pt", "Pt", "Pt", "Si", "V", "V", "V", "Pt", "Pt", "Pt", "Pt", "Pt", "Si", "Si", "Si", "Si", "Si", "Si", "Si", "C", "C", "C", "C", "C", "C", "C", "Si", "Si", "Si", "Si", "Si", "Si", "Si", "C", "C", "C", "C", "C", "C", "C", "Si", "Si", "Si", "Si", "Si", "Si", "Si", "C", "C", "C", "C", "C", "C", "C", "Si", "Si", "Si", "Si", "Si", "Si", "Si", "C", "C", "C", "C", "C", "C", "C", "Si", "Si", "Si", "Si", "Si", "Si", "Si", "C", "C", "C", "C", "C", "C", "C", "Si", "Si", "Si", "Si", "Si", "Si", "Si", "C", "C", "C", "C", "C", "C", "C", "Si", "Si", "Si", "Si", "Si", "Si", "Si", "C", "C", "C", "C", "C", "C", "C", "Si", "Si", "Si", "Si", "Si", "Si", "Si", "C", "C", "C", "C", "C", "C", "C", "Si", "Si", "Si", "Si", "Si", "Si", "Si", "C", "C", "C", "C", "C", "C", "C", "Si", "Si", "Si", "Si", "Si", "Si", "Si", "Pt", "Pt", "Pt", "Pt", "Pt", "V", "Pt", "Pt", "Pt", "Pt", "Pt", "Pt", "V", "V", "V", "V", "V", "V", "Pt", "Pt", "Pt", "Pt", "Pt", "Pt", "V", "V", "V", "Pt", "Pt", "Pt", "Pt", "Pt", "Pt"], "cartesian_positions_angstrom": [[0.719, 4.472, -15.261], [-1.981, 5.451, -15.28], [1.152, 1.79, -15.011], [2.784, 6.424, -15.046], [-4.024, 3.657, -15.117], [-1.309, 2.904, -15.089], [3.14, 3.753, -15.058], [0.143, 7.039, -15.011], [5.248, 5.46, -14.914], [-0.359, 5.818, -12.972], [-4.41, 2.252, -13.053], [0.237, 2.85, -13.021], [-3.088, 6.645, -12.876], [1.873, 4.792, -12.82], [-2.103, 4.219, -12.78], [-4.869, 4.769, -12.722], [-2.117, 1.369, -12.635], [-7.007, 2.87, -12.5], [1.574, 4.463, -10.468], [0.023, 1.659, -10.441], [-1.588, 4.429, -10.437], [4.607, 4.425, -10.416], [-3.016, 1.768, -10.409], [-4.641, 4.473, -10.387], [-0.057, 7.178, -10.359], [0.005, 3.526, -9.907], [1.529, 6.25, -9.829], [-1.535, 6.192, -9.747], [-3.098, 3.544, -9.755], [3.062, 3.572, -9.717], [-1.52, 0.861, -9.716], [-6.134, 3.577, -9.659], [0.006, 3.537, -7.931], [1.536, 6.232, -7.898], [-1.541, 6.208, -7.87], [-3.084, 3.551, -7.869], [3.072, 3.565, -7.856], [-1.53, 0.882, -7.85], [-6.148, 3.561, -7.815], [0.007, 5.315, -7.277], [-1.531, 2.669, -7.258], [3.069, 5.344, -7.242], [-3.081, 5.327, -7.237], [1.531, 2.677, -7.232], [-4.612, 2.66, -7.224], [-1.535, 7.983, -7.222], [-4.612, 2.661, -5.342], [-3.078, 5.329, -5.35], [-1.533, 2.67, -5.358], [0.005, 5.322, -5.366], [-0.001, -0.006, -5.342], [1.532, 2.672, -5.346], [3.073, 5.335, -5.351], [-6.153, 3.555, -4.714], [3.076, 3.556, -4.716], [-3.074, 3.552, -4.716], [-1.533, 6.211, -4.718], [-1.539, 0.893, -4.718], [-0.002, 3.555, -4.714], [1.535, 6.215, -4.715], [-6.153, 3.553, -2.831], [3.077, 3.553, -2.831], [-3.077, 3.553, -2.831], [-1.538, 6.217, -2.831], [-1.538, 0.888, -2.831], [0.0, 3.553, -2.831], [1.538, 6.217, -2.831], [0.0, 1.776, -2.204], [1.538, 4.441, -2.204], [-4.615, 4.441, -2.204], [4.615, 4.441, -2.204], [-3.077, 1.776, -2.204], [-1.538, 4.441, -2.204], [0.0, 7.105, -2.204], [0.0, 1.776, -0.317], [1.538, 4.441, -0.317], [-4.615, 4.441, -0.317], [4.615, 4.441, -0.317], [-3.077, 1.776, -0.317], [-1.538, 4.441, -0.317], [0.0, 7.105, -0.317], [-4.615, 2.664, 0.307], [-3.077, 5.329, 0.307], [-1.538, 2.664, 0.307], [0.0, 5.329, 0.307], [0.0, 0.0, 0.307], [1.538, 2.664, 0.307], [3.077, 5.329, 0.307], [-4.615, 2.664, 2.2], [-3.077, 5.329, 2.2], [-1.538, 2.664, 2.2], [0.0, 5.329, 2.2], [0.0, 0.0, 2.2], [1.538, 2.664, 2.2], [3.077, 5.329, 2.2], [0.0, 1.776, 2.831], [1.538, 4.441, 2.831], [-4.615, 4.441, 2.831], [4.615, 4.441, 2.831], [-3.077, 1.776, 2.831], [-1.538, 4.441, 2.831], [0.0, 7.105, 2.831], [-0.002, 1.775, 4.716], [1.533, 4.443, 4.715], [-4.619, 4.44, 4.718], [4.609, 4.444, 4.715], [-3.078, 1.776, 4.715], [-1.542, 4.443, 4.717], [-0.002, 7.106, 4.715], [-6.158, 3.55, 5.35], [3.067, 3.554, 5.343], [-3.08, 3.549, 5.345], [-1.544, 6.224, 5.341], [-1.54, 0.889, 5.352], [-0.004, 3.55, 5.345], [1.538, 6.219, 5.346], [-1.547, 6.232, 7.22], [-3.085, 3.55, 7.228], [3.064, 3.554, 7.226], [1.541, 6.221, 7.229], [-0.005, 3.546, 7.23], [-1.538, 0.89, 7.242], [-6.165, 3.552, 7.239], [-0.01, 5.333, 7.822], [-3.085, 5.334, 7.819], [3.082, 5.328, 7.868], [-1.545, 2.667, 7.871], [-4.629, 2.668, 7.864], [1.532, 2.656, 7.881], [-0.007, 0.006, 7.9], [-0.009, 5.339, 9.683], [-3.094, 5.336, 9.68], [3.095, 5.329, 9.769], [-1.552, 2.678, 9.77], [-4.63, 2.672, 9.76], [1.542, 2.642, 9.786], [-0.012, 0.012, 9.824], [1.534, 6.205, 10.313], [-1.557, 6.194, 10.35], [0.007, 3.584, 10.347], [-3.095, 3.583, 10.337], [3.078, 3.544, 10.375], [-1.549, 0.93, 10.47], [-6.156, 3.524, 10.493], [1.53, 6.028, 12.14], [0.1, 3.848, 12.176], [-1.617, 5.963, 12.215], [-3.232, 3.902, 12.174], [3.202, 3.287, 12.259], [-1.549, 1.094, 12.405], [-6.137, 3.396, 12.461], [-4.298, 2.41, 13.596], [3.087, 5.116, 13.624], [-1.581, 3.217, 13.613], [-1.706, 7.658, 13.706], [1.392, 2.704, 13.694], [0.037, 5.493, 13.995], [-2.401, 5.047, 15.529], [0.42, 1.379, 15.979], [1.926, 6.029, 15.944], [0.097, 4.037, 15.972], [-4.614, 3.466, 16.026], [4.526, 4.959, 16.063], [-0.546, 6.881, 16.025], [2.592, 3.276, 16.133], [-2.139, 2.366, 16.071], [1.471, 4.478, 18.238], [-3.126, 3.59, 18.137], [-0.114, 0.02, 18.274], [-0.627, 2.646, 18.238], [-5.265, 1.79, 18.209], [4.019, 3.513, 18.265], [-2.651, 0.934, 18.205], [-1.097, 5.36, 18.099], [1.989, 1.832, 18.266], [0.454, 5.628, 20.323], [-4.151, 4.795, 20.508], [-1.147, 1.229, 20.424], [-1.627, 3.895, 20.449], [-6.286, 2.95, 20.503], [2.988, 4.758, 20.464], [-3.664, 2.17, 20.406], [-2.093, 6.536, 20.462], [0.99, 2.996, 20.484]]}}], "notes_on_the_results": {"notes": ["in 2 of its 4 cells the two crystals have mixed, so the interface isn't abrupt: the barrier there is that of the mixed layer found, and not of the contact's own crystal and face, and the interface energy includes the heat of that reaction, as far as this thin cell and short search let it go", "the search could add or remove atoms at the chemical potentials given, as if from a reservoir, and the interface energy includes what that gained; had the two crystals been their only source, with pure elements left over, the same cells would give 1.80 J/m², or less if those elements reacted in turn"]}, "run_times": ["structure search with the learned potential PET-MAD, 6 runs (128 to 184 atoms): 789 to 1,148 s each on 16 vCPUs (AMD EPYC).", "r²SCAN relaxation in our DFT code, 4 runs (128 to 184 atoms): 202 to 1,005 s each on 16 vCPUs (Intel Xeon).", "r²SCAN single point in our DFT code (171 atoms): 1,050 s on 16 vCPUs (Intel Xeon).", "r²SCAN single point in our DFT code, 3 runs (128 to 184 atoms): 157 to 438 s each on 16 vCPUs (Intel Xeon)."]}